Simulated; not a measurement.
{"formula": "C13H9Cu2IN4", "space_group": "P2_1/m", "property": "band gap", "method": {"name": "HSE06, without phonons or spin–orbit coupling, but for the values that name the coupling", "program": "dft", "known_error": "In our tests on 80 compounds of Cu or Ag, HSE06 missed the measured gap by 0.35 eV on average, and was usually too narrow."}, "notes": ["HSE06's band edges were sought on its k-mesh, at points where the ground state's bands lie at or near their edges, and where its own levels pointed to a narrower gap. So a place that symmetry doesn't fix is usually taken from those bands, and is only rough.", "The change that spin–orbit coupling makes to the gap is from HSE06 made self-consistent with it.", "Coordinates of k are in the reciprocal axes of the conventional cell.", "The remaining notes are on the crystal's structure and ground state.", "r²SCAN binds monovalent Cu in halides too weakly against divalent Cu and the metal, by 0.3 to 0.5 eV for each Cu atom in our tests against measurement. So it makes the real CuCl, CuBr and CuI unstable, and halides with less Cu too stable."], "structure": {"cell": {"a": 5.416, "b": 15.337, "c": 7.422, "beta": 89.76}, "sites": [["Cu", "4f", 0.0501, 0.1496, 0.1096], ["C", "2e", 0.5088, 0.25, 0.7839], ["C", "4f", 0.2456, 0.5215, 0.1512], ["C", "4f", 0.3299, 0.5255, 0.6835], ["C", "4f", 0.3622, 0.678, 0.1525], ["C", "4f", 0.3681, 0.0619, 0.7211], ["C", "4f", 0.413, 0.5871, 0.193], ["C", "4f", 0.4943, 0.0867, 0.2675], ["N", "4f", 0.17, 0.7058, 0.0502], ["N", "4f", 0.2837, 0.0636, 0.1847], ["H", "2e", 0.3524, 0.25, 0.6946], ["H", "4f", 0.0715, 0.5388, 0.089], ["H", "4f", 0.1659, 0.5477, 0.6139], ["H", "4f", 0.2324, 0.1105, 0.6826], ["H", "4f", 0.4812, 0.6554, 0.7037], ["I", "2e", 0.0045, 0.25, 0.4127]], "relaxed_in": "r²SCAN+rVV10", "starting_structure": "a measured one from the Crystallography Open Database"}, "values": {"band_gap_eV": 2.39, "gap_type": "indirect, but nearly direct", "valence_top_at": "near k = (0.22, 0, −0.34)", "conduction_bottom_at": "zone-boundary point k = (0, 0, 0.5)", "least_direct_gap_eV": 2.41, "least_direct_gap_at": "zone-boundary point k = (0, 0, 0.5)", "band_gap_with_spin_orbit_eV": 2.34, "least_direct_gap_with_spin_orbit_eV": 2.36}, "ground_state": {"method": "r²SCAN+rVV10", "program": "dft", "energy_above_hull_meV_per_atom": 230, "band_gap_eV": 1.41, "band_gap_with_spin_orbit_eV": 1.38, "magnetic_order": "none"}, "notes_on_the_results": {"notes": ["At their nearest, the two edges' k-points lie 0.29 Å⁻¹ apart.", "The remaining notes are on the crystal's structure and ground state.", "Its volume ends 6% smaller than in the measured structure from which it began. The calculation leaves out thermal and zero-point expansion."]}, "run_times": {"this_property": ["HSE06 single point with band energies (58 atoms, 20 k-points, bands at 7 k-points): 37 s on 32 vCPUs (AMD EPYC).", "HSE06 single point with band energies (58 atoms, 8 k-points, bands at 2 k-points): 29 s on 16 vCPUs (AMD EPYC).", "HSE06+SOC single point with band energies (58 atoms, 8 k-points, bands at 2 k-points): 2.6 min on 32 vCPUs (AMD EPYC).", "Together these used 1.8 vCPU-hours."]}}